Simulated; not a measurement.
{"formula": "Ba2Pt6ZnP", "space_group": "R-3m", "property": "electric field gradients and quadrupole couplings", "method": {"name": "r²SCAN", "program": "dft", "known_error": "In our tests on 74 crystals, 83 quadrupole couplings of various elements lay typically 10% from the measured ones, and within 25% four times in five, though small ones can be far off."}, "notes": ["The gradients are for atoms at rest. Vzz is the tensor's principal value of largest size. A coupling is the size of eQVzz/h, for the isotope's tabulated quadrupole moment Q (Stone, IAEA, INDC(NDS)-0833, 2021).", "Spin–orbit coupling is left out, which can move the gradients at and beside Pt. In our tests it moved some heavy elements' by next to nothing, and Bi's in Bi₂Se₃ by over half."], "caution": "Some of these results are doubtful; see the notes after them.", "values": {"sites": {"Ba": {"Vzz_1e21_V_per_m2": -6.71, "asymmetry": 0.0, "isotope": "137Ba", "quadrupole_coupling_size_MHz": 38.3, "highest_NQR_line_MHz": 19.1}, "Pt": {"Vzz_1e21_V_per_m2": null}, "Zn": {"Vzz_1e21_V_per_m2": -9.52, "asymmetry": 0.0, "Vzz_axis": "along c", "isotope": "67Zn", "quadrupole_coupling_size_MHz": 28.1, "highest_NQR_line_MHz": 8.43}, "P": {"Vzz_1e21_V_per_m2": 1.54, "asymmetry": 0.0}}}, "structure": {"cell": {"a": 6.519, "c": 17.224}, "sites": [["Ba", "6c", 0, 0, 0.2916], ["Pt", "18h", 0.1371, 0.8629, 0.119], ["Zn", "3a", 0, 0, 0], ["P", "3b", 0, 0, 0.5]], "relaxed_in": "r²SCAN", "starting_structure": "a calculated one from the Alexandria database"}, "ground_state": {"method": "r²SCAN", "program": "dft", "energy_above_hull_meV_per_atom": 41, "magnetic_order": "none"}, "notes_on_the_results": {"notes": ["In 10²¹ V/m², Vzz comes out as −22.3 (asymmetry 0.86) at Pt. That isn't given as a value, since it's what is left of large parts that cancel, on which our codes have disagreed.", "At Ba and P, a coarser mesh of k-points may change the gradient by up to a quarter, or by 0.04 × 10²¹ V/m² where it is small.", "Where the asymmetry is near 1, Vzz's sign and axis say little."]}, "run_times": {"this_property": ["r²SCAN single point with electric field gradients, 2 runs (10 atoms): 15 s (1,024 k-points) and 17 s (2,000 k-points) on 16 vCPUs (AMD EPYC)."]}}